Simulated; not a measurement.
{"formula": "Hf6CP2", "space_group": "P2_1/c", "property": "Bader charges", "method": {"name": "r²SCAN, with Bader's analysis of the density", "program": "our DFT code", "known_error": "In our tests on over 100 crystals, our DFT code's and VASP's mean charges of an element differed by 0.01 e in the median, and by about 0.3 e at most, in perchlorates, where our DFT code's match a calculation with all the electrons."}, "notes": ["Sites are numbered by element in the order of the structure's list, and are given only where an element's atoms differ by 0.05 e or more.", "A Bader charge is not an oxidation state: in a salt it's usually smaller, and in an alloy it also counts how the atoms share the space.", "Our own script averages the atoms' charges, and gives any maximum of the density on a bond between two like atoms of a non-metal or metalloid to those atoms.", "Electrons between the atoms, as in an electride, count as an atom's unless the density has a maximum there.", "The values leave out spin–orbit coupling."], "structure": {"cell": {"a": 5.8, "b": 6.516, "c": 10.071, "beta": 123.61}, "sites": [["Hf", "4e", 0.0983, 0.0259, 0.2485], ["Hf", "4e", 0.2019, 0.6883, 0.0539], ["Hf", "4e", 0.3921, 0.1775, 0.052], ["C", "2a", 0, 0, 0], ["P", "4e", 0.3191, 0.1231, 0.7559]], "relaxed_in": "r²SCAN", "starting_structure": "a calculated one from the Alexandria database"}, "values": {"mean_charges_e": {"Hf": 1.07, "C": -2.19, "P": -2.1}, "charges_of_unlike_sites_e": {"Hf1": 1.15, "Hf2": 0.95, "Hf3": 1.09}, "mean_basin_volumes_Å3": {"Hf": 16.9, "C": 13.4, "P": 21.8}}, "ground_state": {"method": "r²SCAN", "program": "our DFT code", "energy_above_hull_meV_per_atom": 48, "magnetic_order": "none"}, "run_times": {"this_property": ["Our DFT code, r²SCAN single point with Bader charges (18 atoms, 280 k-points): 67 s on 16 vCPUs (Intel Xeon)."]}}